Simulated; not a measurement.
{"formula": "La3NbO7", "space_group": "Pnma", "property": "band gap", "method": {"name": "HSE06, without phonons or spin–orbit coupling, but for the values that name the coupling", "program": "dft"}, "structure": {"cell": {"a": 7.763, "b": 11.172, "c": 7.681}, "sites": [["La", "4c", 0.0077, 0.25, 0.2191], ["La", "8d", 0.2491, 0.524, 0.0488], ["Nb", "4c", 0.506, 0.25, 0.752], ["O", "4c", 0.246, 0.25, 0.6804], ["O", "8d", 0.0332, 0.1291, 0.9472], ["O", "8d", 0.0399, 0.6189, 0.4108], ["O", "8d", 0.2534, 0.1187, 0.2745]], "relaxed_in": "r²SCAN", "starting_structure": "a measured one from the Crystallography Open Database"}, "values": {"band_gap_eV": 4.48, "gap_type": "direct", "valence_top_at": "Γ", "conduction_bottom_at": "Γ", "least_direct_gap_eV": 4.48, "band_gap_with_spin_orbit_eV": 4.47}, "measured": ["Measured on La3NbO7 (phase not stated): band gap 3.9 eV (powder)."], "ground_state": {"method": "r²SCAN", "program": "dft", "energy_above_hull_meV_per_atom": 0, "band_gap_eV": 3.46, "magnetic_order": "none"}, "notes_on_the_results": {"notes": ["The gap with spin–orbit coupling is HSE06's, less the 0.01 eV that the coupling takes from the gap in r²SCAN on this structure."], "on_the_method": {"known_error": "In our tests on 35 oxides of early transition metals to which it gave over 4 eV, HSE06's gap was always wider than the measured one, mostly an edge of absorption, by 1.0 eV on average."}}, "run_times": {"this_property": ["HSE06 single point with band energies (44 atoms, 8 k-points, bands at 1 k-point): 44 s on 16 vCPUs (AMD EPYC).", "r²SCAN+SOC single point with band energies (44 atoms, 18 k-points, with a search for the band edges over many further k-points): 66 s on 16 vCPUs (AMD EPYC).", "Together these used 29 vCPU-minutes.", "Of these, the runs added for a study of the band edges with spin–orbit coupling (methods run: r²SCAN+SOC) used 18 vCPU-minutes.", "A calculation may also rest on runs that weren't added for it."]}}